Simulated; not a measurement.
{"formula": "Ba3Te2S", "space_group": "P-3m1", "property": "electronic permittivity and Born charges", "method": {"name": "HSE06 perturbation theory, with the ions held, on the structure from r²SCAN+rVV10", "program": "dft", "known_error": "In our tests of HSE06 on 19 crystals without moments, the electronic permittivity was typically 2% from the measured one, and at worst 35% too low."}, "notes": ["The indices and the reflectance, at normal incidence, hold well below the gap and above the vibrations, and the polarisability is by Clausius and Mossotti's relation. A single permittivity is a mean over directions, and the single index and the reflectance follow from the mean electronic permittivity. The principal indices are listed lowest first, and the birefringence is their spread.", "Tensors have x along a and y in the plane of a and b, and a Born tensor is that of the atom at its site's listed position, with a row for each direction of the field. An element's sites are numbered in the structure's order.", "The structure's stability wasn't tested in HSE06.", "The values leave out spin–orbit coupling.", "The remaining notes are on the crystal's structure and ground state.", "The gap in r²SCAN+rVV10 is typically 20 to 30% too narrow, by our tests.", "With spin–orbit coupling a gap in r²SCAN+rVV10 is usually too narrow, so it needn't be nearer the real one than the gap without."], "caution": "Some of these results are doubtful; see the notes after them.", "structure": {"cell": {"a": 4.8, "c": 11.829}, "sites": [["Ba", "1a", 0, 0, 0], ["Ba", "2d", "1/3", "2/3", 0.3535], ["Te", "2d", "1/3", "2/3", 0.8234], ["S", "1b", 0, 0, 0.5]], "relaxed_in": "r²SCAN+rVV10", "starting_structure": "a calculated one from the Open Quantum Materials Database"}, "values": {"electronic_permittivity": 5.02, "refractive_index": 2.24, "principal_refractive_indices": [2.234, 2.243, 2.243], "birefringence": 0.009, "reflectance_below_the_gap": 0.146, "electronic_polarisability_Å3_per_formula_unit": 32.3, "electronic_permittivity_tensor": [[5.03, 0, 0], [0, 5.03, 0], [0, 0, 4.99]], "born_charges_e": [{"site": "Ba1", "mean": 2.45, "tensor": [[2.46, 0, 0], [0, 2.46, 0], [0, 0, 2.44]]}, {"site": "Ba2", "mean": 2.6, "tensor": [[2.57, 0, 0], [0, 2.57, 0], [0, 0, 2.64]]}, {"site": "Te", "mean": -2.44, "tensor": [[-2.43, 0, 0], [0, -2.43, 0], [0, 0, -2.45]]}, {"site": "S", "mean": -2.77, "tensor": [[-2.75, 0, 0], [0, -2.75, 0], [0, 0, -2.82]]}]}, "ground_state": {"method": "r²SCAN+rVV10", "program": "dft", "energy_above_hull_meV_per_atom": 28, "magnetic_order": "none"}, "notes_on_the_results": {"notes": ["Those differ slightly, which adds to the error of any difference between the runs, and can by itself fail a check.", "The field's k-mesh was a little too coarse. So HSE06's response is corrected by two thirds of the change that r²SCAN shows from that mesh to a converged one, since HSE06's electronic permittivity changed by about that share in our tests. Uncorrected, the mean electronic permittivity is 4.96."]}, "run_times": {"this_property": ["HSE06 single point (6 atoms, 36 k-points): 12 s on 16 vCPUs (AMD EPYC).", "HSE06 DFPT permittivity and Born charges with their ground state (6 atoms, 36 k-points): 3.9 min on 32 vCPUs (AMD EPYC).", "r²SCAN DFPT permittivity and Born charges with their ground state (6 atoms, 36 k-points): 47 s on 4 vCPUs (AMD EPYC).", "r²SCAN DFPT permittivity and Born charges with their ground state (6 atoms, 72 k-points, further k-points of its own for the field's response): 48 s on 4 vCPUs (AMD EPYC).", "Together these used 2.2 vCPU-hours."]}}